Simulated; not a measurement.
{"formula": "Li2Y2PaS6", "space_group": "C2/m", "property": "effective masses", "method": {"name": "r²SCAN without spin–orbit coupling or phonons, as the bare bands' conductivity masses, averaged over each edge's carriers at 300 K", "program": "The DFT code and BoltzTraP2 26.3.1", "known_error": "We have no test on magnets or on bands as narrow as its holes', whose masses depend strongly on the functional, and whose real carriers often hop as small polarons."}, "notes": ["A carrier's mass is the harmonic mean over directions.", "The distance to the next band is the least at one k-point, among the states within 0.1 eV of the edge.", "A density-of-states mass is that of one band with both spins which would hold as many carriers.", "The moments are held in their order, which a real crystal may have lost at 300 K. Another order, even of nearly the same energy, can halve or double a heavy mass.", "Values are capped at 50 mₑ. A heavier mass is only rough, and the interpolation's noise can make it far too light.", "In reality an actinide's 5f bands are much changed by spin–orbit coupling and by correlation, which are left out, so the figures for any edge that is made of them are only a rough guide.", "Coordinates of k are in the reciprocal axes of the conventional cell.", "The remaining notes are on the crystal's structure and ground state.", "Few compounds of Pa have been made, so a missing competing phase is likelier than usual.", "A partly filled 5f shell has several states in r²SCAN, and a calculation can end in one that is up to 0.1 eV per atom above the lowest, with another gap and another ranking of the magnetic orders.", "r²SCAN puts the filled 5f levels of protactinium too high and the empty ones too low, so the real gap may be much wider than r²SCAN's.", "With spin–orbit coupling a gap in r²SCAN is usually too narrow, so it needn't be nearer the real one than the gap without.", "r²SCAN can choose the wrong magnetic order, or give one to a crystal that really has none."], "caution": "Some of these results are doubtful; see the notes after them.", "structure": {"cell": {"a": 6.891, "b": 11.912, "c": 6.556, "beta": 110.35}, "sites": [["Li", "4g", 0, 0.1719, 0], ["Y", "4h", 0, 0.3354, 0.5], ["Pa", "2c", 0, 0, 0.5], ["S", "4i", 0.2453, 0, 0.2558], ["S", "8j", 0.2425, 0.1696, 0.7437]], "relaxed_in": "r²SCAN", "starting_structure": "a calculated one from the Alexandria database"}, "values": {"electron_mass_mₑ": 0.85, "electron_masses_by_direction_mₑ": {"at 8° from c": 0.72, "along b": 0.89, "at 8° from the normal to the bc plane": 0.99}, "electron_density_of_states_mass_mₑ": 1.1, "effective_density_of_conduction_states_at_300_K_per_cm3": 2.8e+19, "conduction_bottom_at": "zone-boundary point k = (0.5, 0.5, −0.5)", "distance_to_the_next_conduction_band_of_its_spin_eV": 0.19, "distance_to_the_conduction_bottom_of_the_other_spin_eV": 0.11, "hole_mass_mₑ": 36, "hole_masses_by_direction_mₑ": {"at 10° from [10−1]": 22, "at 13° from [101]": 50, "along b": "over 50"}, "hole_density_of_states_mass_mₑ": 11, "effective_density_of_valence_states_at_300_K_per_cm3": 9.7e+20, "valence_top_at": "Γ", "distance_to_the_next_valence_band_of_its_spin_eV": 2.15, "distance_to_the_valence_top_of_the_other_spin_eV": 2.13}, "ground_state": {"method": "r²SCAN", "program": "dft", "energy_above_hull_meV_per_atom": 33, "magnetic_order": "ferromagnetic", "kind_of_order_is_decided_in_this_method": false}, "notes_on_the_results": {"notes": ["Holes, whose edge lies at Γ: 22.4 mₑ at 10° from [10−1], 49.8 at 13° from [101] and 53 along b, with a harmonic mean of 35.9. Their density-of-states mass, that of one band with both spins which would hold as many carriers as all their valleys do, is 11.5 mₑ. At the edge's own wavevector, the next band of its spin lies 2.23 eV lower. Among the states within 0.1 eV of the edge, that vertical distance falls to about 2.15 eV. The other spin's edge lies about 2.13 eV lower.", "HSE06 puts the conduction bottom at zone-boundary point k = (0, 1, 0), so the electrons' masses may differ from these.", "HSE06 puts the valence top at zone-boundary point k = (0, 1, 0), so the holes' masses may differ from these.", "The gap of these bands, 0.49 eV, is well under HSE06's, 1.74, so their edges may be other states than the real ones, or have other shapes.", "The remaining notes are on the crystal's structure and ground state.", "The ground state's moments on protactinium are the spins alone, without the orbital moments that spin–orbit coupling brings. The real moments on protactinium, and their order, may be quite different, or they may vanish.", "The magnetic order is undecided, since the lowest states are too close to rank with confidence.", "The gap depends on the order: in r²SCAN and on the same k-points, another state, with opposed spins and no net moment, has a gap that is 0.06 eV wider."]}, "run_times": {"this_property": ["r²SCAN single point with band energies, 5 runs (11 atoms, 192 k-points, spin-polarised): from 27 s (bands at 76 k-points) to 38 s (bands at 262 k-points) on 16 vCPUs (Intel Xeon), summing to 2.6 min.", "BoltzTraP2, band interpolation and Boltzmann transport (11 atoms, 6 bands, 555 irreducible k-points): 7 s on 4 vCPUs (AMD EPYC).", "Together these used 43 vCPU-minutes."]}}